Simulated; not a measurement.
{"material": "amorphous SiO₂/largely crystalline HfO₂ with an oxide layer of 75% Sc and 25% La", "family": "dipole layers between amorphous silica and largely crystalline hafnia", "design": {"dopant": "La", "codopant": "Sc", "share": 75}, "added_cations_1e14_per_cm2": {"La": 1.81, "Sc": 5.44}, "method": "Learned potentials made this structure. NEP89 quenched the two films, and PET-MAD relaxed them, and then, with every mass set to 25 u, melted the middle of the stack at 5000 K, held it at 3200 K for 4.5 ps, cooled it to 1400 K in 9 ps and then to 100 K, and relaxed it. r²SCAN at 500 eV (PAW, Γ point, dipole correction) then relaxed it for up to 12 steps, towards 0.12 eV/Å. Atoms tagged 0 stayed where the potentials put them, and those tagged 2 moved as one body. The undoped stacks' and crystalline oxides' values were calculated beforehand in the DFT code, with the same PAW files. A threshold shift is the vacuum step of a blank, which is the same stack with a layer of HfO₂, less this stack's.", "check_against_measurements": "This method missed its check: for six elements, differences between mean shifts were 0.32 V off, where 0.25 was allowed and predicting no change gives 0.44. That supports a large change's direction, and not its size. The other quantities are unchecked. Measured with Sc alone, in other stacks: −0.05 V for a whole film of its oxide, with fixed charge taken out (Adachi et al., ECS Transactions 11(4), 157, 2007).", "limits": "There is no silicon channel, gate metal or fixed charge, and the layer was put at the interface by hand. The potentials have no explicit long-range electrostatics. PET-MAD's energies favour large dipoles more than r²SCAN's do, so it probably exaggerates differences between layers. The slab's free faces can set its gap. The melt's height is fixed by an assumed volume for each oxide, which the added thickness mostly repeats.", "note": "This is one small glass. Its step scatters from glass to glass by 0.6 to 1.2 V, depending on the layer, so only the mean of many is a prediction. A state's shares are as the DFT code divides it among the atoms, and another division would give other shares.", "zero_of_the_shifts": "The blank only adds HfO₂ to HfO₂, which should shift nothing, yet its vacuum step lies 0.26 ± 0.05 V from that of the stack with no layer, for an unknown cause. So the zero of these shifts is unsure by about that much, and those from the blank were mostly more negative than the measured ones.", "threshold_shift_of_all_cells_V": {"mean": -0.344, "standard_error": 0.061, "cells": 128, "mean_from_the_stack_with_no_layer": -0.079}, "r2SCAN": {"vacuum_step_hafnia_less_silica_eV": -2.224, "slab_gap_eV": 4.309, "highest_filled_state_shares": {"O": 0.93, "Si": 0.0, "Hf": 0.01, "Sc": 0.05, "La": 0.0}, "lowest_empty_state_shares": {"O": 0.39, "Si": 0.0, "Hf": 0.6, "Sc": 0.0, "La": 0.0}, "threshold_shift_V": 0.399, "largest_force_left_eV_per_angstrom": 0.046, "dopants": {"La": {"effective_coordination_number": 4.98, "oxygen_bond_angstrom": 2.416, "share_of_its_oxygens_on_Si": 0.18, "share_of_its_oxygens_on_Hf": 0.91}, "Sc": {"effective_coordination_number": 4.25, "oxygen_bond_angstrom": 2.027, "share_of_its_oxygens_on_Si": 0.45, "share_of_its_oxygens_on_Hf": 0.55}}, "Si_O_Si_bridges": 42, "oxygens_on_one_Si": 12, "O_O_bonds": 0}, "structure_from_the_learned_potentials": {"cell_angstrom": [10.5, 10.5, 29.0], "elements": "O Si O O O O O O Si Si O O O Si O O O Si O O Si O O O Si Si O Si Si Si Si O O O O O O Si Si O Si O Si O O O O O Si Si O O O Si O O O Si O O Si O Si O O Si Si O O O O O Hf O O O Hf O O O O O O O O O Hf O Hf O O O O O O O Hf O O O O O Hf O Hf O O O Hf O Hf Hf Hf O O O Hf O Hf Hf O O O Hf Hf O Hf O Hf O O Hf O O O Hf O Hf Hf Hf O Hf O O Sc Sc O La O O O O Sc Sc La O O O O O O O Sc Sc", "tags": "11000011000111110101000110110001100010001001010111000100100101010110100021211122221122221212212211122111121222221212111121122122212211111212211111111111111111111111", "positions_angstrom": [[1.164, 2.223, 13.171], [0.902, 0.992, 9.381], [7.84, 9.416, 5.749], [8.157, 5.403, 7.539], [1.144, 0.239, 5.996], [3.814, 4.537, 5.737], [8.4, 7.699, 12.473], [6.731, 0.936, 9.857], [5.002, 1.686, 6.272], [2.759, 5.348, 6.699], [5.724, 2.92, 5.526], [3.032, 3.192, 11.646], [4.23, 0.133, 9.394], [3.353, 10.068, 10.645], [8.699, 4.786, 12.415], [5.87, 7.988, 11.773], [7.448, 3.324, 9.047], [9.92, 5.141, 11.386], [1.737, 1.59, 8.118], [3.815, 0.38, 11.963], [8.158, 5.497, 5.911], [0.932, 2.723, 5.798], [3.029, 6.828, 6.118], [9.386, 4.977, 9.874], [9.809, 8.056, 11.72], [9.995, 9.21, 8.802], [9.642, 8.679, 10.269], [1.464, 2.897, 11.714], [6.322, 9.556, 6.315], [4.019, 7.942, 6.733], [8.679, 4.283, 8.589], [4.999, 6.022, 10.185], [0.018, 6.634, 11.578], [1.177, 5.092, 6.598], [6.14, 9.698, 7.933], [0.122, 8.522, 5.753], [1.226, 0.012, 14.548], [4.744, 5.787, 8.595], [5.435, 4.437, 5.98], [9.903, 0.354, 8.851], [4.509, 7.221, 11.267], [5.652, 0.36, 5.655], [0.051, 3.935, 6.376], [3.747, 6.478, 12.466], [9.838, 3.474, 7.771], [6.308, 2.784, 11.7], [8.956, 8.503, 7.789], [1.794, 10.39, 10.212], [0.761, 9.024, 14.17], [7.306, 2.345, 10.408], [4.578, 7.365, 8.17], [5.369, 8.294, 5.902], [9.338, 4.465, 5.422], [6.912, 8.31, 12.946], [8.583, 6.984, 5.511], [2.973, 9.179, 6.643], [0.764, 2.189, 10.452], [1.333, 9.26, 6.6], [5.412, 1.902, 7.817], [0.739, 4.338, 11.828], [9.041, 8.372, 6.167], [7.203, 9.861, 13.298], [1.845, 1.586, 6.498], [0.184, 9.066, 12.643], [5.596, 4.886, 7.542], [0.705, 1.566, 14.568], [5.633, 0.536, 8.751], [3.397, 1.702, 6.089], [9.889, 8.767, 15.095], [3.217, 5.222, 8.282], [0.969, 8.95, 8.156], [6.674, 5.241, 5.282], [6.472, 7.674, 23.292], [9.49, 0.428, 17.939], [10.428, 5.936, 23.666], [4.19, 1.056, 17.718], [8.204, 9.356, 18.089], [9.647, 2.452, 19.967], [2.37, 9.432, 23.713], [5.175, 9.423, 23.662], [2.689, 4.177, 21.889], [10.469, 4.188, 21.702], [4.459, 9.382, 19.992], [4.013, 2.519, 20.066], [2.371, 5.926, 23.707], [7.945, 0.678, 21.901], [6.471, 0.675, 23.289], [7.617, 9.428, 23.718], [0.055, 4.302, 19.576], [10.476, 0.679, 21.705], [6.789, 7.777, 18.099], [10.421, 2.439, 23.656], [2.694, 0.677, 21.898], [4.209, 7.12, 17.814], [5.226, 7.669, 21.704], [7.947, 7.682, 21.908], [5.08, 0.826, 19.574], [9.347, 4.396, 17.999], [4.33, 3.049, 14.344], [5.218, 4.174, 21.696], [2.365, 2.431, 23.708], [1.247, 9.309, 19.616], [5.386, 4.098, 19.449], [9.104, 9.339, 20.03], [2.603, 2.347, 17.525], [10.477, 7.693, 21.713], [1.618, 7.766, 14.621], [7.941, 4.183, 21.896], [3.809, 5.926, 22.179], [7.612, 2.428, 23.707], [9.059, 5.932, 22.192], [1.221, 4.18, 23.285], [2.805, 5.652, 18.133], [5.224, 0.67, 21.701], [1.618, 6.029, 16.596], [5.174, 5.919, 23.658], [5.216, 7.489, 19.507], [1.32, 6.144, 19.453], [0.163, 7.739, 19.685], [10.436, 6.906, 15.974], [5.17, 2.427, 23.654], [8.372, 6.327, 16.204], [7.169, 4.154, 14.487], [1.227, 7.682, 23.296], [1.222, 0.681, 23.29], [9.52, 1.586, 14.521], [3.81, 9.427, 22.184], [7.617, 5.925, 23.716], [9.054, 2.432, 22.182], [4.583, 5.696, 15.405], [10.427, 9.44, 23.676], [3.805, 2.428, 22.178], [6.511, 2.456, 19.493], [6.519, 5.832, 19.722], [3.977, 5.822, 19.994], [5.548, 3.884, 15.67], [1.663, 1.327, 18.812], [6.467, 4.176, 23.284], [0.145, 0.497, 19.598], [9.063, 9.432, 22.196], [2.695, 7.68, 21.9], [7.981, 5.931, 18.217], [9.612, 7.7, 17.916], [9.258, 5.973, 20.028], [5.48, 7.433, 16.059], [8.189, 5.879, 14.204], [1.666, 3.886, 18.473], [2.61, 5.566, 14.04], [10.204, 5.773, 14.447], [6.645, 4.473, 17.581], [1.433, 2.244, 15.857], [6.686, 7.369, 14.257], [5.636, 0.196, 16.529], [8.066, 2.971, 12.977], [8.085, 2.386, 17.752], [4.833, 9.149, 15.742], [4.077, 3.979, 17.667], [7.586, 9.888, 16.235], [3.56, 8.441, 10.718], [6.613, 0.049, 18.48], [8.662, 2.223, 11.27], [6.386, 2.035, 16.126], [8.558, 10.25, 14.644], [4.448, 2.192, 12.495]]}, "structure_after_r2SCAN": {"cell_angstrom": [10.5, 10.5, 29.0], "elements": "O Si O O O O O O Si Si O O O Si O O O Si O O Si O O O Si Si O Si Si Si Si O O O O O O Si Si O Si O Si O O O O O Si Si O O O Si O O O Si O O Si O Si O O Si Si O O O O O Hf O O O Hf O O O O O O O O O Hf O Hf O O O O O O O Hf O O O O O Hf O Hf O O O Hf O Hf Hf Hf O O O Hf O Hf Hf O O O Hf Hf O Hf O Hf O O Hf O O O Hf O Hf Hf Hf O Hf O O Sc Sc O La O O O O Sc Sc La O O O O O O O Sc Sc", "tags": "11000011000111110101000110110001100010001001010111000100100101010110100021211122221122221212212211122111121222221212111121122122212211111212211111111111111111111111", "positions_angstrom": [[1.141, 2.163, 13.019], [0.866, 1.016, 9.355], [7.84, 9.416, 5.749], [8.157, 5.403, 7.539], [1.144, 0.239, 5.996], [3.814, 4.537, 5.737], [8.303, 7.681, 12.371], [6.707, 0.909, 9.842], [5.002, 1.686, 6.272], [2.759, 5.348, 6.699], [5.724, 2.92, 5.526], [2.988, 3.165, 11.47], [4.191, 0.136, 9.355], [3.306, 10.059, 10.593], [8.644, 4.732, 12.294], [5.796, 8.081, 11.589], [7.448, 3.324, 9.047], [9.906, 5.145, 11.357], [1.737, 1.59, 8.118], [3.792, 0.329, 11.926], [8.158, 5.497, 5.911], [0.932, 2.723, 5.798], [3.029, 6.828, 6.118], [9.42, 4.999, 9.834], [9.74, 8.049, 11.684], [9.995, 9.21, 8.802], [9.596, 8.682, 10.246], [1.422, 2.903, 11.597], [6.322, 9.556, 6.315], [4.019, 7.942, 6.733], [8.679, 4.283, 8.589], [4.985, 6.013, 10.177], [-0.014, 6.646, 11.563], [1.177, 5.092, 6.598], [6.14, 9.698, 7.933], [0.122, 8.522, 5.753], [1.144, 0.005, 14.49], [4.744, 5.787, 8.595], [5.435, 4.437, 5.98], [9.903, 0.354, 8.851], [4.446, 7.249, 11.178], [5.652, 0.36, 5.655], [0.051, 3.935, 6.376], [3.723, 6.516, 12.399], [9.838, 3.474, 7.771], [6.271, 2.773, 11.633], [8.956, 8.503, 7.789], [1.75, 10.444, 10.225], [0.692, 9.009, 14.122], [7.284, 2.318, 10.374], [4.578, 7.365, 8.17], [5.369, 8.294, 5.902], [9.338, 4.465, 5.422], [6.815, 8.346, 12.785], [8.583, 6.984, 5.511], [2.973, 9.179, 6.643], [0.655, 2.26, 10.352], [1.333, 9.26, 6.6], [5.412, 1.902, 7.817], [0.743, 4.362, 11.82], [9.041, 8.372, 6.167], [7.148, 9.887, 13.13], [1.845, 1.586, 6.498], [0.049, 9.096, 12.622], [5.596, 4.886, 7.542], [0.631, 1.559, 14.414], [5.609, 0.527, 8.736], [3.397, 1.702, 6.089], [9.822, 8.74, 15.042], [3.217, 5.222, 8.282], [0.969, 8.95, 8.156], [6.674, 5.241, 5.282], [6.291, 7.503, 22.975], [9.344, 0.262, 17.608], [10.247, 5.765, 23.348], [4.102, 0.944, 17.395], [8.041, 9.202, 17.766], [9.497, 2.293, 19.64], [2.189, 9.261, 23.395], [4.994, 9.252, 23.344], [2.508, 4.005, 21.571], [10.288, 4.016, 21.385], [4.309, 9.227, 19.682], [3.839, 2.349, 19.732], [2.19, 5.755, 23.389], [7.764, 0.506, 21.584], [6.29, 0.504, 22.971], [7.436, 9.257, 23.401], [-0.091, 4.156, 19.266], [10.294, 0.508, 21.388], [6.611, 7.633, 17.813], [10.24, 2.268, 23.339], [2.514, 0.506, 21.58], [4.004, 7.031, 17.539], [5.044, 7.498, 21.386], [7.766, 7.511, 21.59], [4.941, 0.663, 19.246], [9.226, 4.262, 17.688], [4.156, 2.968, 14.18], [5.037, 4.003, 21.378], [2.184, 2.26, 23.39], [1.08, 9.155, 19.32], [5.238, 3.948, 19.168], [8.926, 9.19, 19.722], [2.513, 2.223, 17.31], [10.296, 7.522, 21.395], [1.536, 7.728, 14.513], [7.76, 4.012, 21.578], [3.628, 5.755, 21.862], [7.431, 2.257, 23.39], [8.878, 5.761, 21.874], [1.04, 4.009, 22.968], [2.664, 5.508, 17.826], [5.043, 0.499, 21.383], [1.481, 5.796, 16.274], [4.993, 5.748, 23.34], [5.045, 7.339, 19.203], [1.145, 6.02, 19.091], [-0.006, 7.596, 19.388], [10.323, 6.799, 15.762], [4.989, 2.256, 23.337], [8.221, 6.224, 15.958], [6.991, 4.17, 14.263], [1.046, 7.511, 22.978], [1.04, 0.509, 22.973], [9.454, 1.597, 14.37], [3.629, 9.256, 21.867], [7.436, 5.754, 23.399], [8.874, 2.261, 21.865], [4.45, 5.599, 15.214], [10.246, 9.269, 23.359], [3.624, 2.256, 21.86], [6.352, 2.304, 19.221], [6.356, 5.689, 19.442], [3.808, 5.659, 19.69], [5.41, 3.804, 15.449], [1.519, 1.134, 18.494], [6.286, 4.005, 22.966], [-0.017, 0.342, 19.274], [8.882, 9.261, 21.879], [2.514, 7.508, 21.583], [7.829, 5.784, 17.937], [9.434, 7.546, 17.649], [9.093, 5.81, 19.733], [5.296, 7.374, 15.8], [8.015, 5.883, 13.974], [1.584, 3.731, 18.296], [2.476, 5.484, 13.821], [10.056, 5.783, 14.194], [6.512, 4.308, 17.33], [1.329, 2.287, 15.677], [6.524, 7.373, 14.053], [5.517, 0.116, 16.159], [8.015, 2.929, 12.933], [7.95, 2.238, 17.481], [4.636, 9.078, 15.464], [3.962, 3.857, 17.388], [7.418, 9.714, 15.923], [3.449, 8.428, 10.627], [6.483, -0.073, 18.155], [8.62, 2.151, 11.254], [6.354, 1.925, 15.749], [8.529, 10.219, 14.456], [4.393, 2.162, 12.35]]}, "run_times": ["melt and quench of 2 cells with the learned potential PET-MAD, 64 runs (164 atoms): 1,986 to 5,424 s each on 4 vCPUs (AMD EPYC, Intel Xeon).", "r²SCAN relaxation, 128 runs (164 atoms): 110 to 802 s each on 16 vCPUs (AMD EPYC, Intel Xeon).", "HSE06 single point, 4 runs (164 atoms): 373 to 626 s each on 16 vCPUs (AMD EPYC, Intel Xeon)."]}